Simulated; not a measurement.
{"formula": "Sr3Ga3NbSi2O14", "space_group": "P321", "property": "effective masses", "method": {"name": "r²SCAN without spin–orbit coupling or phonons, as the bare bands' conductivity masses, averaged over each edge's carriers at 300 K", "program": "The DFT code and BoltzTraP2 26.3.1", "known_error": "We have no test on bands as narrow as its holes', whose masses depend strongly on the functional, and whose real carriers often hop as small polarons, while in our tests the electrons' masses of 12 semiconductors were 8% off HSE06's."}, "notes": ["A carrier's mass is the harmonic mean over directions.", "The distance to the next band is the least at one k-point, among the states within 0.1 eV of the edge.", "Coordinates of k are in the reciprocal axes of the conventional cell.", "The remaining notes are on the crystal's structure and ground state.", "In a wide-gap oxide of Ti, V, Nb, Ta, Mo or W, the gap in r²SCAN is typically 0 to 15% below the measured edge of absorption, by our tests."], "caution": "The crystal's structure or ground state is in some doubt; see the notes after the results.", "structure": {"cell": {"a": 8.3, "c": 5.081}, "sites": [["Sr", "3e", 0.4281, 0, 0], ["Ga", "3f", 0.746, 0, 0.5], ["Nb", "1a", 0, 0, 0], ["Si", "2d", "1/3", "2/3", 0.464], ["O", "2d", "1/3", "2/3", 0.7782], ["O", "6g", 0.0941, 0.2217, 0.7682], ["O", "6g", 0.1668, 0.6927, 0.3305]], "relaxed_in": "r²SCAN", "starting_structure": "a calculated one from the Materials Project"}, "values": {"electron_mass_mₑ": 1.6, "electron_masses_by_direction_mₑ": {"in the ab plane": 8.0, "along c": 0.61}, "electron_density_of_states_mass_mₑ": 2.3, "effective_density_of_conduction_states_at_300_K_per_cm3": 9e+19, "conduction_bottom_at": "Γ", "distance_to_the_next_conduction_band_eV": 0.4, "hole_mass_mₑ": 5.8, "hole_masses_by_direction_mₑ": {"in the ab plane": 18, "along c": 2.5}, "hole_density_of_states_mass_mₑ": 12, "effective_density_of_valence_states_at_300_K_per_cm3": 1.1e+21, "valence_top_at": "near k = (0, 0, 0.33)", "distance_to_the_next_valence_band_eV": 0.0}, "ground_state": {"method": "r²SCAN", "program": "dft", "energy_above_hull_meV_per_atom": 0, "magnetic_order": "none"}, "notes_on_the_results": {"notes": ["The remaining notes are on the crystal's structure and ground state.", "Learned potentials relaxed some other structures of this formula and put them higher, and DFT didn't calculate them, so one may still be lower."]}, "run_times": {"this_property": ["r²SCAN single point with band energies, 5 runs (23 atoms, 36 k-points): from 11 s (bands at 31 k-points) to 70 s (bands at 320 k-points) on 16 vCPUs (AMD EPYC), summing to 3.8 min.", "r²SCAN single point with band energies, 2 runs (23 atoms, 36 k-points): 16 s (bands at 1 k-point) and 32 s (bands at 21 k-points) on 4 vCPUs (AMD EPYC).", "BoltzTraP2, band interpolation and Boltzmann transport (23 atoms, 11 bands, 455 irreducible k-points): 20 s on 4 vCPUs (AMD EPYC).", "Together these used 66 vCPU-minutes."]}}